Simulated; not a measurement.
{"formula": "Y3AgC", "space_group": "Pm-3m", "property": "relaxed structure and formation energy", "method": {"name": "r²SCAN", "program": "dft", "known_error": "On alloys and other crystals with few anions or none in our tests, it missed measured formation enthalpies by 0.05 eV per atom and volumes by 1.5% on average. Its competing phases and elements may have used any of our builds. Put on one zero, their energies agreed within 0.13 meV per atom in nine of ten, but about one magnetic run in fifty ended in another state."}, "notes": ["A learned potential took the relaxation's first steps, and DFT finished it. No distortion of lower symmetry was looked for, except any that an order of spins or orbitals brings, so the crystal may be unstable against one.", "The hull is built from a list of measured and predicted phases of these elements, in the same method. Most of those were relaxed by a learned potential and then loosely by DFT, which in a few left the potential's cell as it was.", "In our tests the cohesive energies of 22 transition metals missed by 0.4 eV per atom on average, and a compound carries its elements' errors in proportion.", "The states at the Fermi level are averaged over about 0.1 eV.", "The formation energy is relative to hcp Y (ferromagnetic in r²SCAN, unlike the real metal; the moments lower that metal by about 40 meV per Y atom), fcc Ag and graphite.", "Our list of phases has no other structure of this formula, so none was compared."], "caution": "Some of these results are doubtful; see the notes after them.", "values": {"formation_energy_eV_per_atom": -0.299, "energy_above_hull_meV_per_atom": 81, "cohesive_energy_eV_per_atom": 4.87, "band_gap_eV": 0.0, "states_at_fermi_level_per_eV_per_atom": 0.68, "unenhanced_sommerfeld_coefficient_mJ_per_K2_per_mol_of_atoms": 1.6, "density_g_per_cm3": 5.47, "volume_Å3_per_atom": 23.49, "magnetic_order": "ferromagnetic", "kind_of_order_is_decided_in_this_method": false, "net_moment_μB_per_formula_unit": 1.74, "dimensions_of_bonding": 3, "is_polar": false, "nearest_neighbours_Å": {"Y–C": 2.45, "Y–Ag": 3.46}, "neighbours": {"Y": "2 C at 2.45 Å (180° apart), 8 Y at 3.46 Å and 4 Ag at 3.46 Å", "Ag": "12 Y at 3.46 Å [cuboctahedron]", "C": "6 Y at 2.45 Å [CY₆ octahedron]"}, "lowest_mixture_of_other_formulas": [{"formula": "Y2C", "space_group": "R-3m", "share_of_atoms": 0.6, "formation_energy_eV_per_atom": -0.418, "structure_is_from": "the Materials Project"}, {"formula": "YAg", "space_group": "Pm-3m", "share_of_atoms": 0.4, "formation_energy_eV_per_atom": -0.323, "structure_is_from": "the Materials Project"}], "energy_above_that_mixture_meV_per_atom": 81}, "structure": {"cell": {"a": 4.897}, "sites": [["Y", "3c", 0, 0.5, 0.5], ["Ag", "1a", 0, 0, 0], ["C", "1b", 0.5, 0.5, 0.5]], "relaxed_in": "r²SCAN", "before_relaxation": {"source": "a calculated one from the Alexandria database", "space_group": "Pm-3m", "cell": {"a": 4.91}, "sites": [["Y", "3c", 0, 0.5, 0.5], ["Ag", "1a", 0, 0, 0], ["C", "1b", 0.5, 0.5, 0.5]]}}, "notes_on_the_results": {"notes": ["The magnetic order is undecided, since the lowest states are too close to rank with confidence. DFT often gives a metal weak moments that the real one lacks, so this one's may not be real."]}, "run_times": {"relaxation_and_ground_state": ["The learned potential PET-MAD, first guess at the structure, which DFT may not use (5 atoms): 18 s on 4 vCPUs (Intel Xeon).", "r²SCAN single point, 10 runs: from 6 s (5 atoms, 500 k-points, light settings) to 36 s (10 atoms, 250 k-points, spin-polarised, light settings) on 4 vCPUs (Intel Xeon), summing to 3.0 min.", "r²SCAN single point, 2 runs (spin-polarised): 8 s (10 atoms, 432 k-points) and 67 s (20 atoms, 128 k-points, light settings) on 16 vCPUs.", "r²SCAN relaxation (5 atoms, 500 k-points, spin-polarised, 4 steps): 20 s on 4 vCPUs (Intel Xeon).", "r²SCAN relaxation (10 atoms, 192 k-points, spin-polarised, 4 steps): 20 s on 16 vCPUs (Intel Xeon).", "r²SCAN single point with band energies (5 atoms, 864 k-points, bands at 85 k-points, spin-polarised): 26 s on 4 vCPUs (Intel Xeon).", "Together these used 42 vCPU-minutes."]}}